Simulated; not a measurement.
{"formula": "RbZnPS4", "space_group": "P2_1/m", "property": "Bader charges", "method": {"name": "r²SCAN+rVV10, with Bader's analysis of the density", "program": "our DFT code", "known_error": "In our tests on over 100 crystals, our DFT code's and VASP's mean charges of an element differed by 0.01 e in the median, and by about 0.3 e at most, in perchlorates, where our DFT code's match a calculation with all the electrons."}, "notes": ["Sites are numbered by element in the order of the structure's list, and are given only where an element's atoms differ by 0.05 e or more.", "A Bader charge is not an oxidation state: in a salt it's usually smaller, and in an alloy it also counts how the atoms share the space.", "Our own script averages the atoms' charges, and gives any maximum of the density on a bond between two like atoms of a non-metal or metalloid to those atoms.", "The remaining notes are on the crystal's structure and ground state.", "The gap in r²SCAN+rVV10 is typically 20 to 30% too narrow, by our tests."], "values": {"mean_charges_e": {"Rb": 0.85, "Zn": 0.98, "P": 1.56, "S": -0.85}, "charges_of_unlike_sites_e": {"S1": -0.93, "S2": -0.79, "S3": -0.83}, "mean_basin_volumes_Å3": {"Rb": 28.4, "Zn": 13.5, "P": 10.2, "S": 30.9}}, "structure": {"cell": {"a": 5.829, "b": 7.125, "c": 8.843, "beta": 106.74}, "sites": [["Rb", "2e", 0.2213, 0.25, 0.3991], ["Zn", "2e", 0.1848, 0.25, 0.8344], ["P", "2e", 0.667, 0.25, 0.8034], ["S", "2e", 0.8181, 0.25, 0.6194], ["S", "2e", 0.9527, 0.25, 1.0033], ["S", "4f", 0.4476, 0.0217, 0.7882]], "relaxed_in": "r²SCAN+rVV10", "starting_structure": "a calculated one from the Alexandria database"}, "ground_state": {"method": "r²SCAN+rVV10", "program": "our DFT code", "energy_above_hull_meV_per_atom": 64, "magnetic_order": "none"}, "run_times": {"this_property": ["Our DFT code, r²SCAN+rVV10 single point with Bader charges (14 atoms, 120 k-points): 15 s on 16 vCPUs (Intel Xeon)."]}}